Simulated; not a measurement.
{"formula": "CoRh9Pt2", "space_group": "P4/mmm", "property": "relaxed structure and formation energy", "method": {"name": "r²SCAN", "program": "dft", "known_error": "On magnetic metals in our tests, it missed measured formation enthalpies by 0.08 eV per atom and volumes by 2% on average. Its competing phases and elements may have used any of our builds. Put on one zero, their energies agreed within 0.13 meV per atom in nine of ten, but about one magnetic run in fifty ended in another state."}, "notes": ["A learned potential took the relaxation's first steps, and DFT finished it. No distortion of lower symmetry was looked for, except any that an order of spins or orbitals brings, so the crystal may be unstable against one.", "The values with spin–orbit coupling rest on a further run, with no atom moved and the spins started along c. All the others leave it out.", "The hull is built from a list of measured and predicted phases of these elements, in the same method. Most of those were relaxed by a learned potential and then loosely by DFT, which in a few left the potential's cell as it was.", "In our tests the cohesive energies of 22 transition metals missed by 0.4 eV per atom on average, and a compound carries its elements' errors in proportion.", "The states at the Fermi level are averaged over about 0.1 eV.", "A label such as Rh1 counts that element's sites, in the structure's order.", "The formation energy is relative to ferromagnetic fcc Co (lower in r²SCAN than its usual form), fcc Rh and fcc Pt.", "Our list of phases has no other structure of this formula, so none was compared.", "r²SCAN puts the magnetic metals Cr, Fe and Co too low in energy beside many of their compounds, so one that has been made can seem unstable, most of all where that element is among its competing phases. In our tests, the formation energies of CoSb, Co₂P, Zr₂Co, HfCo₂, FeGe, FeSi and Cr₃Si lay about 0.1 to 0.2 eV per atom above measured ones, but those of Pt's alloys with Cr or Fe (CrPt₃, FePt, FePt₃ and Fe₃Pt) lay about as far below.", "r²SCAN can give a metal moments that are too large, or that the real one lacks, and can choose the wrong order."], "caution": "Some of these results are doubtful; see the notes after them.", "structure": {"cell": {"a": 3.817, "c": 11.391}, "sites": [["Co", "1a", 0, 0, 0], ["Rh", "1c", 0.5, 0.5, 0], ["Rh", "2e", 0, 0.5, 0.5], ["Rh", "2h", 0.5, 0.5, 0.3311], ["Rh", "4i", 0, 0.5, 0.16], ["Pt", "2g", 0, 0, 0.3317]], "relaxed_in": "r²SCAN", "before_relaxation": {"source": "a calculated one from the Alexandria database", "space_group": "P4/mmm", "cell": {"a": 3.848, "c": 11.514}, "sites": [["Co", "1a", 0, 0, 0], ["Rh", "1c", 0.5, 0.5, 0], ["Rh", "2e", 0, 0.5, 0.5], ["Rh", "2h", 0.5, 0.5, 0.3305], ["Rh", "4i", 0, 0.5, 0.1603], ["Pt", "2g", 0, 0, 0.3319]]}}, "values": {"formation_energy_eV_per_atom": -0.006, "energy_above_hull_meV_per_atom": 32, "cohesive_energy_eV_per_atom": 5.43, "band_gap_eV": 0.0, "states_at_fermi_level_per_eV_per_atom": 1.19, "unenhanced_sommerfeld_coefficient_mJ_per_K2_per_mol_of_atoms": 2.81, "density_g_per_cm3": 13.76, "volume_Å3_per_atom": 13.83, "magnetic_order": "ferromagnetic", "kind_of_order_is_decided_in_this_method": false, "net_moment_μB_per_formula_unit": 4.06, "formation_energy_with_spin_orbit_eV_per_atom": -0.01, "band_gap_with_spin_orbit_eV": 0.0, "states_at_fermi_level_with_spin_orbit_per_eV_per_atom": 1.2, "dimensions_of_bonding": 3, "is_polar": false, "nearest_neighbours_Å": {"Co–Rh": 2.64, "Rh–Rh": 2.64, "Rh–Pt": 2.7}, "neighbours": {"Co": "12 Rh (8 at 2.64 and 4 at 2.70 Å) [cuboctahedron]", "Rh1": "8 Rh at 2.64 Å and 4 Co at 2.70 Å [cuboctahedron]", "Rh2": "8 Rh (4 at 2.70 and 4 at 2.71 Å) and 4 Pt at 2.71 Å [cuboctahedron]", "Rh3": "4 Pt at 2.70 Å and 8 Rh (4 at 2.71 and 4 at 2.73 Å) [cuboctahedron]", "Rh4": "2 Co at 2.64 Å, 8 Rh (2 at 2.64, 4 at 2.70 and 2 at 2.73 Å) and 2 Pt at 2.73 Å [cuboctahedron]", "Pt": "12 Rh (4 at 2.70, 4 at 2.71 and 4 at 2.73 Å) [cuboctahedron]"}, "shortest_distances_of_other_pairs_Å": {"Co–Pt": 3.78, "Co–Co": 3.82, "Pt–Pt": 3.82}, "lowest_mixture_of_other_formulas": [{"formula": "Rh", "share_of_atoms": 0.75}, {"formula": "CoPt2", "space_group": "I4/mmm", "share_of_atoms": 0.25, "formation_energy_eV_per_atom": -0.152, "structure_is_from": "Alexandria"}], "energy_above_that_mixture_meV_per_atom": 32}, "notes_on_the_results": {"notes": ["The magnetic order is undecided, since the lowest states are too close to rank with confidence."]}, "run_times": {"relaxation_and_ground_state": ["The learned potential PET-OMat, first guess at the structure, which DFT may not use (12 atoms): 9 s on 4 vCPUs (AMD EPYC).", "r²SCAN single point, 4 runs (12 atoms): from 8 s (50 k-points, spin-polarised) to 42 s (256 k-points, spin-polarised, light settings) on 4 vCPUs (Intel Xeon), summing to 1.7 min.", "r²SCAN single point, 9 runs (spin-polarised): from 15 s (12 atoms, 486 k-points) to 2.2 min (48 atoms, 64 k-points, light settings) on 16 vCPUs (Intel Xeon), summing to 5.7 min.", "r²SCAN relaxation, 2 runs (spin-polarised, 4 steps): 23 s (12 atoms, 256 k-points) and 41 s (24 atoms, 128 k-points) on 16 vCPUs (Intel Xeon).", "r²SCAN single point with band energies (12 atoms, 648 k-points, bands at 126 k-points, spin-polarised): 21 s on 16 vCPUs (AMD EPYC).", "r²SCAN single point with density of states (12 atoms, 128 k-points, 1,024-point k-mesh for the density of states, spin-polarised): 24 s on 16 vCPUs (Intel Xeon).", "r²SCAN+SOC single point with density of states (12 atoms, 128 k-points, 1,024-point k-mesh for the density of states): 67 s on 16 vCPUs (Intel Xeon).", "Together these used 2.4 vCPU-hours."]}}